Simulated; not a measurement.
{"formula": "NbMnIr2", "space_group": "P4/mmm", "property": "magnetic moments under pressure", "method": {"name": "r²SCAN, from cells of slightly less and more volume with the shape and atoms relaxed, at 0 K", "program": "dft", "known_error": "In our tests of r²SCAN on three strongly magnetic metals, the net moment's fall with pressure was within 12% of the measured one in two of them, but three times too small in YFe₂, and in 29 crystals whose d ln m/d ln V was 1 or more, another meta-GGA found no magnetic order in half, and typically differed by a factor of two in the rest."}, "notes": ["The values leave out spin–orbit coupling.", "The remaining notes are on the crystal's structure and ground state.", "r²SCAN can give a metal moments that are too large, or that the real one lacks, and can choose the wrong order."], "structure": {"cell": {"a": 4.015, "c": 3.671}, "sites": [["Nb", "1a", 0, 0, 0], ["Mn", "1c", 0.5, 0.5, 0], ["Ir", "2e", 0, 0.5, 0.5]], "relaxed_in": "r²SCAN", "starting_structure": "a calculated one from the Alexandria database"}, "values": {"log_moment_slope_with_log_volume": 1.52, "hydrostatic_bulk_modulus_GPa": 219}, "ground_state": {"method": "r²SCAN", "program": "dft", "energy_above_hull_meV_per_atom": 15, "magnetic_order": "antiferromagnetic"}, "notes_on_the_results": {"notes": ["With 2% less and more volume (steps of 0.02 in ln V), and the shape and atoms relaxed, in the same magnetic order, the pressure changes by +4.48 and −4.27 GPa, which is a bulk modulus of 219 GPa. Each 1% of volume changes a by 0.47% and c by 0.06%.", "The integral of the spin density's size, which is 0.99 μB per atom, changes by −3.29% when squeezed and by +2.79% when stretched, so d ln m/d ln V is 1.52."]}, "run_times": {"this_property": ["r²SCAN relaxation in a fixed cell, 7 runs (8 atoms, 720 k-points, spin-polarised, 1 step): 11 to 13 s each on 16 vCPUs (AMD EPYC), summing to 84 s."]}}